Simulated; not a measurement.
{"step": "TaCl2* → TaCl* + Cl*", "face": "ε-TaN(10-11)", "about": "Part of a network of reactions for the thermal atomic layer deposition of TaN on itself. The slab was cut from the crystal at rev-vdW-DF2's lattice (a = 5.210, c = 2.913 Å), and is 9.2 Å thick, with its lowest 58% of atoms held and N outermost. In rev-vdW-DF2 it had the lowest surface energy of 12 endings with the film's own formula, of 4 low-index faces that aren't polar, each in its smallest cell. In rev-vdW-DF2's tests of this slab with Cl, CO and an adatom, a finer k-mesh than the energies' moved an energy of adsorption by up to 0.02 eV (0.7%), a wider cell (where the site was the same) by 0.006 eV (0.3%), and more held layers by 0.03 eV (1.1%), where the percentages are of those energies' mean size. Vibrations are taken on a rigid slab, so by the reduced mass the stretch of a bond to one of its N, other than H's, can be a quarter or more too low. The film is taken to be this form of the crystal, though it may grow in another, or be amorphous.", "method": "Plane-wave PAW DFT in our DFT code. rev-vdW-DF2 made the structures and vibrations, from starts that learned potentials proposed, and r²SCAN+rVV10, optB88-vdW and RPBE are single points on those structures. optB88-vdW is close kin to rev-vdW-DF2, so their agreement shows little, and RPBE has no dispersion, so it binds large fragments too weakly. A star marks what is adsorbed. Each fragment is alone in its cell on a clean face, where a film that grows is crowded and rough. Energies are electronic, with no zero-point energy unless they say so. The slab is Ta48N48, with its lowest 56 atoms held, in a cell of 1.12 nm² by 25 Å, with a dipole correction. Its k-mesh is 2×2 shifted for structures and 3×3 shifted for energies, which are extrapolated from a Gaussian smearing of 0.2 eV. Each energy had a search for lower electronic states. rev-vdW-DF2's also tested for a magnet, and the other methods have spin only where it found one. Wavenumbers are with the slab held still, so by the reduced mass the stretch of a bond to one of its atoms is too low, by up to about half where that atom is much the lighter. Reactants and products are each at their lowest found, and apart, from runs that aren't among those timed here. Atoms count as bonded within 1.22 times the sum of their covalent radii plus 0.1 Å, and hollows of different stacking aren't told apart.", "search": "The learned potential PET-MAD began 18 scans and 40 guesses with the bonds half made, and refined the lowest, which it also tried at 24 other places. Another learned potential climbed from 32 copies of the lowest tops. DFT tried 3 of the lowest paths, and a lower one may exist. Moves between sites and conformers are taken to be faster than the step. One calculator jumped between all these structures, which is the likely cause of any warning on its trajectory's energy.", "known_errors": ["Against 15 barriers of small molecules on Ru, Rh, Ir and NiAl, derived from measurements (three are those of functionals that match molecular beams, one of them RPBE), the mean absolute error was 0.41 eV (46% of the mean size) in rev-vdW-DF2, 0.50 (55%) in r²SCAN+rVV10, 0.35 (39%) in optB88-vdW and 0.16 (18%) in RPBE. On average rev-vdW-DF2 put the 7 from the gas 0.56 eV (77%) too low, the 5 splittings on the surface 0.29 eV (31%) too low and the 3 recombinations 0.28 eV (22%) too high. In rev-vdW-DF2, 29 differences between them of over 0.2 eV (0.87 on average) were 58% off, and 86% had the right sign. So rev-vdW-DF2 missed our pass mark (0.2 eV and 25%, with differences under 50% off and 85% right in sign). RPBE met it. Trends between faces are barely tested. No measured case had a halogen, a precursor or a large ligand, or was on Mo or a silicide.", "In all 26 whole reactions that were checked against tabulated enthalpies (of metal halides, carbonyls and RuO₄), all four methods put the way from the gaseous precursor to the film too far uphill, by a mean 1.6 to 1.9 eV a molecule (47% to 57% of the mean size). Their spread doesn't show this error, and how it's shared among the steps is unknown.", "A random 162 steps were searched again on PET-MAD alone, about three times as hard and from another seed. In rev-vdW-DF2 its top was over 0.1 eV lower (about 14% of a typical barrier) in 24, and that much higher in 11. Only 10 of the lower ones were converged saddles that lead to the products, and those were at most 0.5 eV lower.", "As a test of the program alone, VASP made r²SCAN+rVV10 single points on the same structures for 1099 steps of smaller fragments without spin. Its barriers differed from our DFT code's by a mean 0.004 eV (0.6% of their mean size), and by at most 0.03."], "outcome": "The top is a saddle that was converged on DFT's forces, with a negative curvature along its mode. DFT relaxations from its two sides gave the structures before and after it. Those could stop at 0.05 eV/Å, so either may be a shelf and no true minimum.", "top_above_the_reactants_eV": {"rev-vdW-DF2": 0.22, "r²SCAN+rVV10": 0.19, "optB88-vdW": 0.21, "RPBE": 0.28, "range": "0.09 eV, 40% of their mean size (0.03 eV without RPBE)"}, "reaction_energy_eV": {"rev-vdW-DF2": -0.27, "r²SCAN+rVV10": -0.28, "optB88-vdW": -0.3, "RPBE": -0.3, "range": "0.03 eV, 10% of their mean size (0.03 eV without RPBE)", "signs": "agree"}, "rates": {"about": "By transition-state theory, at kT/h over the highest in free energy of the top and the two sides, with no tunnelling, diffusion or count of equivalent paths. Where two fragments meet, a constant is per site, and is to be multiplied by both coverages. The adsorbate's atoms vibrate harmonically on a rigid slab, with imaginary modes and those under 50 cm⁻¹ raised to that, which understates the entropy of what is loosely bound.", "°C": [200, 300, 400], "forward": {"rev-vdW-DF2_zero_point_change_to_the_top_eV": -0.01, "rev-vdW-DF2_prefactor_over_the_top_at_300_°C_per_s": "4.4e+12", "log10_rate_constant_per_s": {"rev-vdW-DF2": [10.4, 10.8, 11.1], "r²SCAN+rVV10": [10.8, 11.1, 11.4], "optB88-vdW": [10.6, 11.0, 11.2], "RPBE": [9.8, 10.3, 10.7], "range": [1.0, 0.8, 0.7], "range_without_RPBE": [0.4, 0.3, 0.3]}}, "backward": {"rev-vdW-DF2_zero_point_change_to_the_top_eV": -0.01, "rev-vdW-DF2_prefactor_over_the_top_at_300_°C_per_s": "2.2e+12", "log10_rate_constant_per_s": {"rev-vdW-DF2": [7.2, 8.1, 8.7], "r²SCAN+rVV10": [7.4, 8.3, 8.9], "optB88-vdW": [7.0, 7.9, 8.6], "RPBE": [6.2, 7.3, 8.1], "range": [1.2, 1.0, 0.8], "range_without_RPBE": [0.4, 0.4, 0.3]}}}, "in_rev-vdW-DF2": {"apart": {"TaCl2*": "Ta to 2 N and 4 Ta; Cl to 1 Ta", "TaCl*": "Ta to 2 N and 4 Ta", "Cl*": "Cl to 2 Ta"}, "along_the_path": {"before": {"eV_against_the_top_on_the_structures_mesh": -0.15, "parting_Ta1–Cl3_Å": 2.46, "bonded": "Ta to 2 N and 4 Ta; Cl to 1 Ta"}, "top": {"eV_against_the_top_on_the_structures_mesh": 0.0, "parting_Ta1–Cl3_Å": 3.07, "bonded": "Ta to 2 N and 4 Ta; Cl to 1 Ta"}, "after": {"eV_against_the_top_on_the_structures_mesh": -0.5, "parting_Ta1–Cl3_Å": 4.29, "bonded": "Ta to 2 N and 4 Ta; Cl to 2 Ta"}}, "at_the_top": {"bonds_to_the_slab_Å": {"Ta1–N(s)": [1.99, 2.06], "Ta1–Ta(s)": [2.85, 2.89, 3.08, 3.36], "Cl3–Ta(s)": [2.5]}, "own_bonds_Å": {"Ta1–Cl2": 2.31, "Ta1–Cl3": 3.07}, "bader_charge_e": 0.13, "bader_charges_e": {"Ta1": 1.39, "Cl2": -0.6, "Cl3": -0.66}, "work_function_eV": {"clean": 4.28, "with_it": 4.8}, "d_band_centre_of_the_bonded_atoms_when_clean_eV": 0.95, "largest_move_of_a_slab_atom_Å": 0.21, "wavenumbers_cm-1": "64i 32 65 89 101 156 167 243 367", "structure_Å": "Ta1 0.00 0.00 1.00; Cl2 0.06 -0.08 3.31; Cl3 1.55 2.64 1.24; Ta(s) -1.69 0.24 -1.28; Ta(s) 0.29 -2.45 -0.86; Ta(s) 0.17 2.82 -0.83; N(s) 0.39 0.77 -0.88; Ta(s) 2.47 0.07 -0.50; N(s) -1.22 -1.33 0.16"}}, "run_times": ["a search for a fragment's poses with the learned potential PET-MAD (99 atoms): 468 s on 16 vCPUs (AMD EPYC).", "a search for a step's saddles with the learned potential PET-MAD (99 atoms): 403 s on 16 vCPUs (AMD EPYC).", "rev-vdW-DF2 search for a saddle and its ends in our DFT code, with the learned potential PET-MAD choosing the steps, 2 runs (99 atoms): 658 to 1,048 s each on 16 vCPUs (AMD EPYC).", "rev-vdW-DF2 relaxation of a slab in our DFT code (96 atoms): 72 s on 16 vCPUs (AMD EPYC).", "rev-vdW-DF2 single point on a slab in our DFT code, with a search for lower electronic states, 3 runs (96 to 99 atoms): 51 to 1,028 s each on 16 vCPUs (AMD EPYC, Intel Xeon).", "r²SCAN+rVV10 single point on a slab in our DFT code, with a search for lower electronic states, 2 runs (96 to 99 atoms): 255 to 514 s each on 16 vCPUs (AMD EPYC, Intel Xeon).", "optB88-vdW single point on a slab in our DFT code, with a search for lower electronic states, 2 runs (96 to 99 atoms): 78 to 385 s each on 16 vCPUs (AMD EPYC, Intel Xeon).", "RPBE single point on a slab in our DFT code, with a search for lower electronic states, 2 runs (96 to 99 atoms): 144 to 153 s each on 16 vCPUs (Intel Xeon).", "searches for saddles and their ends with a learned potential, and not DFT (99 atoms): 22 s on one shared H100.", "rev-vdW-DF2 force constants of an adsorbate by finite differences in our DFT code (99 atoms): 416 s on 16 vCPUs (AMD EPYC)."]}